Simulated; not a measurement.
{"material": "Lu3Ru2Ge3", "space_group": "Cmcm (63)", "method": "Plane-wave PAW DFT in our DFT code, on a perfect, fully ordered crystal, which may really be disordered, or stable only at another pressure or temperature. The main method, r²SCAN, relaxed it at 0 K within its space group, and searched its primitive cell for a lower electronic or magnetic state. Its Fermi surface is in r²SCAN, PBEsol, LAK (the meta-GGA of Lebeda, Aschebrock and Kümmel), HSE06 and r²SCAN with spin–orbit coupling, all from that structure and any moments, with no further search. Spin–orbit coupling is left out unless it's named. The interpolated bands were cut into sheets at a row of energies, for a thermal mean at 295 K, and Chambers's formula was summed over the electrons' semiclassical orbits on them, without magnetic breakdown. Except in any section on phonons, the scattering isn't calculated. Every state is assumed to have either the same mean free path λ or the same relaxation time, whose size then cancels from the weak-field Hall coefficient. In r²SCAN with spin–orbit coupling the sheets are the program's coarser ones, since the run with the usual ones failed. The Hall tensors for assumed scattering in r²SCAN with spin–orbit coupling, at 295 K, and any bands' parts of them, come instead from further runs, in which our own code summed the weak-field limit of Chambers's formula over the sheets' triangles, with no orbits. Those sheets were cut at the usual accuracy, though in r²SCAN with spin–orbit coupling without the program's optional refinement.", "definitions": "The Hall tensor R is that of E = (R B) × J, and is negative for electrons. Its mean is a third of its trace. The Hall density is 1/|eR|, from that mean, and counts the carriers only for a single round pocket. ρλ is the resistivity times an equal path, and its mean is that of the mean conductivity. The Hall mobility is the size of the mean R over the mean resistivity, so in an anisotropic metal it mixes directions. It's left out where the anisotropy is extreme, or puts it above the mobility for every choice of axes. The ballistic conductance is per area of the named plane. x lies along a, y in the plane of a and b, and z at right angles to both.", "tests": "Our tests, as shares of a Hall tensor's largest component (or of 0.5e-10 m³/C, if that is more), for assumed scattering: in the main method, finer meshes and sheets moved about 4,000 metals' tensors at 0 K by a median 0.3%, about one in 100 by over 10%, and the worst by 56%. Our own sum over the triangles stands in for the orbits where the usual sheets failed, where ρλ differs over tenfold between directions, or where the tensors at 0 and 295 K lie very far apart. In PBEsol, VASP with BoltzTraP2 repeated 131 cells of up to 8 atoms within a median 2.5% for equal paths and 5% for equal times, though a tenth were over about 20% off, and the worst 73%. The finer settings moved the mean transverse magnetoresistance at 100 T nm by a median 0.3% of itself and up to 20%, where it's over 0.001%. HSE06's k-mesh is twice as coarse as the others', and neither it nor the phonons' meshes were tested.", "lab_check": "Our Hall coefficients missed their lab check, which was fixed beforehand for equal paths. In 15 nonmagnetic compounds at room temperature, two of them silicides and none an aluminide, the main method's differed from the measured ones by a median 59%, with one sign wrong, and 5 of 14 elements' signs were wrong too. For equal times the compounds' differed by 57%, with no sign wrong. With the phonons' own scattering they differed by 39%, with no sign wrong, in the 14 that gave a value. Most of the measurements are of films or were read off figures, and three doubtful ones were left out. Other studies of three of our worst misses, which we looked for only afterwards, differ from those used by up to tenfold and lie nearer to ours, so these figures may overstate our errors up to twofold.", "series": ["Crystals in Cmcm with 2+4 Ge, 2+4 Lu and 4 X in the primitive cell: Hall coefficients"], "doubts": ["Some of these results are doubtful; see the notes after them."], "with_the_phonons'_scattering": "Its phonons weren't calculated, so its stability is unchecked too.", "Hall_coefficient_at_295_K_for_assumed_scattering_1e-10_m3_C": {"r²SCAN": {"equal_mean_free_paths": {"field along a": 4.39, "field along b": 7.48, "field along c": 8.38, "mean": 6.75}, "equal_relaxation_times": {"field along a": 10.6, "field along b": 11.2, "field along c": 8.7, "mean": 10.2}}, "PBEsol": {"equal_mean_free_paths": {"field along a": 5.57, "field along b": 6.84, "field along c": 8.66, "mean": 7.03}, "equal_relaxation_times": {"field along a": 11.5, "field along b": 10.7, "field along c": 8.81, "mean": 10.3}}, "LAK": {"equal_mean_free_paths": {"field along a": 3.5, "field along b": 7.01, "field along c": 8.55, "mean": 6.35}, "equal_relaxation_times": {"field along a": 9.86, "field along b": 10.5, "field along c": 8.95, "mean": 9.76}}, "HSE06": {"equal_mean_free_paths": {"field along a": 0.466, "field along b": 6.78, "field along c": 8.56, "mean": 5.27}, "equal_relaxation_times": {"field along a": 7.9, "field along b": 10.1, "field along c": 8.97, "mean": 9.0}}, "r²SCAN with spin–orbit coupling": {"equal_mean_free_paths": {"field along a": 4.24, "field along b": 7.39, "field along c": 8.49, "mean": 6.71}, "equal_relaxation_times": {"field along a": 12.0, "field along b": 11.2, "field along c": 9.11, "mean": 10.8}}}, "its_mean_for_equal_paths": {"sign": "All 5 methods with a value have it positive, though they share that assumption.", "range_across_methods_1e-10_m3_C": 1.76, "as_percent_of_their_mean_size": 27.0}, "from_that_mean": {"r²SCAN": {"sign": "as of holes", "Hall_density_1e22_per_cm3": 0.925, "Hall_density_per_atom": 0.175, "Hall_mobility_for_each_nm_of_path_cm2_V_s": 2.04}, "PBEsol": {"sign": "as of holes", "Hall_density_1e22_per_cm3": 0.888, "Hall_density_per_atom": 0.168, "Hall_mobility_for_each_nm_of_path_cm2_V_s": 2.18}, "LAK": {"sign": "as of holes", "Hall_density_1e22_per_cm3": 0.983, "Hall_density_per_atom": 0.186, "Hall_mobility_for_each_nm_of_path_cm2_V_s": 1.91}, "HSE06": {"sign": "as of holes", "Hall_density_1e22_per_cm3": 1.19, "Hall_density_per_atom": 0.224, "Hall_mobility_for_each_nm_of_path_cm2_V_s": 1.53}, "r²SCAN with spin–orbit coupling": {"sign": "as of holes", "Hall_density_1e22_per_cm3": 0.931, "Hall_density_per_atom": 0.176, "Hall_mobility_for_each_nm_of_path_cm2_V_s": 1.98}}, "by_band_in_r²SCAN_for_equal_paths": {"about": "The bands near the Fermi level, upwards in energy, but for those with next to no part. Two that a screw axis sticks together on a face of the zone count as one.", "bands": [{"percent_of_the_conductivity": 0.6, "part_of_the_mean_Hall_coefficient_1e-10_m3_C": 0.445}, {"percent_of_the_conductivity": 38.8, "part_of_the_mean_Hall_coefficient_1e-10_m3_C": 6.32}, {"percent_of_the_conductivity": 60.6, "part_of_the_mean_Hall_coefficient_1e-10_m3_C": -0.01}]}, "magnetoresistance": {"about": "The rise of the resistivity in a field, in % and to no finer than 0.001, for equal paths. It depends only on the field times the path. A mean is over fields and currents along x, y and z. These values have no lab check.", "transverse_mean": {"r²SCAN": {"100 T nm": 1.6, "1000 T nm": 38.0}, "PBEsol": {"100 T nm": 1.8, "1000 T nm": 41.0}, "LAK": {"100 T nm": 1.5, "1000 T nm": 38.0}, "HSE06": {"100 T nm": 1.2, "1000 T nm": 35.0}, "r²SCAN with spin–orbit coupling": {"100 T nm": 2.0, "1000 T nm": 53.0}}, "longitudinal_mean": {"r²SCAN": {"100 T nm": 0.58, "1000 T nm": 10.0}, "PBEsol": {"100 T nm": 0.66, "1000 T nm": 11.0}, "LAK": {"100 T nm": 0.58, "1000 T nm": 10.0}, "HSE06": {"100 T nm": 0.47, "1000 T nm": 9.2}, "r²SCAN with spin–orbit coupling": {"100 T nm": 0.45, "1000 T nm": 8.7}}, "in_r²SCAN_at_100_T_nm": {"field along x": {"current along x": 0.27, "current along y": 0.67, "current along z": 2.4}, "field along y": {"current along x": 1.4, "current along y": 0.49, "current along z": 3.1}, "field along z": {"current along x": 0.87, "current along y": 1.1, "current along z": 0.98}}}, "Fermi_surface": {"r²SCAN": {"rho_lambda_1e-16_ohm_m2": {"along a": 20.7, "along b": 41.1, "along c": 55.1, "mean": 33.1}, "mean_speed_1e5_m_s": 3.61, "ballistic_conductance_1e15_S_m2": {"(001)": 0.165, "(100)": 0.311, "(010)": 0.201, "(110)": 0.295, "(101)": 0.301, "(011)": 0.189, "(111)": 0.286}}, "PBEsol": {"rho_lambda_1e-16_ohm_m2": {"along a": 21.0, "along b": 39.8, "along c": 48.7, "mean": 32.2}, "mean_speed_1e5_m_s": 3.38, "ballistic_conductance_1e15_S_m2": {"(001)": 0.181, "(100)": 0.313, "(010)": 0.206, "(110)": 0.296, "(101)": 0.303, "(011)": 0.198, "(111)": 0.288}}, "LAK": {"rho_lambda_1e-16_ohm_m2": {"along a": 20.3, "along b": 41.8, "along c": 59.4, "mean": 33.3}, "mean_speed_1e5_m_s": 3.71, "ballistic_conductance_1e15_S_m2": {"(001)": 0.158, "(100)": 0.314, "(010)": 0.199, "(110)": 0.298, "(101)": 0.304, "(011)": 0.186, "(111)": 0.289}}, "HSE06": {"rho_lambda_1e-16_ohm_m2": {"along a": 20.3, "along b": 42.7, "along c": 68.5, "mean": 34.3}, "mean_speed_1e5_m_s": 4.33, "ballistic_conductance_1e15_S_m2": {"(001)": 0.142, "(100)": 0.308, "(010)": 0.194, "(110)": 0.293, "(101)": 0.298, "(011)": 0.177, "(111)": 0.285}}, "r²SCAN with spin–orbit coupling": {"rho_lambda_1e-16_ohm_m2": {"along a": 20.8, "along b": 41.3, "along c": 60.6, "mean": 33.8}, "mean_speed_1e5_m_s": 3.5, "ballistic_conductance_1e15_S_m2": {"(001)": 0.152, "(100)": 0.307, "(010)": 0.2, "(110)": 0.291, "(101)": 0.297, "(011)": 0.184, "(111)": 0.283}}}, "at_0_K": {"Hall_coefficient_1e-10_m3_C": {"r²SCAN": {"equal_mean_free_paths": {"field along a": 3.92, "field along b": 7.34, "field along c": 8.6, "mean": 6.62}, "equal_relaxation_times": {"field along a": 10.0, "field along b": 11.7, "field along c": 8.7, "mean": 10.1}}}, "largest_change_of_a_component_with_finer_meshes_and_sheets_in_r²SCAN": {"equal_mean_free_paths": {"1e-10_m3_C": 0.024, "percent_of_the_largest_component": 0.3}, "equal_relaxation_times": {"1e-10_m3_C": 0.032, "percent_of_the_largest_component": 0.3}}}, "copper_calculated_likewise": {"Hall_coefficient_at_295_K_1e-10_m3_C": {"with_the_phonons'_scattering": {"r²SCAN": -0.399, "PBEsol": -0.389, "RPBE": -0.477}, "equal_mean_free_paths": {"r²SCAN": -0.357, "PBEsol": -0.358, "LAK": -0.35, "HSE06": -0.375}, "equal_relaxation_times": {"r²SCAN": -0.452, "PBEsol": -0.453, "LAK": -0.444, "HSE06": -0.472}}, "transverse_magnetoresistance_at_100_T_nm_percent": {"r²SCAN": 0.027, "PBEsol": 0.027, "LAK": 0.027, "HSE06": 0.028}}, "structure_in_r²SCAN": {"conventional_cell": {"lengths_A": [4.202, 10.5762, 13.6376], "angles_deg": [90.0, 90.0, 90.0]}, "primitive_vectors_A": [[2.101, -5.2881, 0.0], [2.101, 5.2881, 0.0], [0.0, 0.0, 13.6376]], "fractional_sites": [["Lu", 0.8518, 0.1482, 0.25], ["Lu", 0.1482, 0.8518, 0.75], ["Lu", 0.5778, 0.4222, 0.113], ["Lu", 0.4222, 0.5778, 0.613], ["Lu", 0.5778, 0.4222, 0.387], ["Lu", 0.4222, 0.5778, 0.887], ["Ru", 0.7127, 0.2873, 0.583], ["Ru", 0.2873, 0.7127, 0.083], ["Ru", 0.7127, 0.2873, 0.917], ["Ru", 0.2873, 0.7127, 0.417], ["Ge", 0.1602, 0.8398, 0.25], ["Ge", 0.8398, 0.1602, 0.75], ["Ge", 0.8857, 0.1143, 0.0409], ["Ge", 0.1143, 0.8857, 0.5409], ["Ge", 0.8857, 0.1143, 0.4591], ["Ge", 0.1143, 0.8857, 0.9591]]}, "notes_on_the_results": {"doubts": ["In HSE06 the program warned of a possible lower state, with a gap or unpaired spins, though true metals can get that warning too. None was searched for.", "In r²SCAN its ρλ differs 2.7-fold between directions, so a polycrystal's Hall coefficient can lie far from this mean."]}, "run_times": ["r²SCAN relaxation of the crystal, with a search for lower electronic states, in our DFT code (16 atoms): 666 s on 32 vCPUs (Intel Xeon).", "r²SCAN Fermi sheets at 295 K, with their orbits in a magnetic field, in our DFT code (16 atoms): 493 s on 16 vCPUs (Intel Xeon).", "r²SCAN Fermi sheets at 0 K, with their orbits in a magnetic field, in our DFT code, 2 runs (16 atoms): 102 to 132 s each on 16 vCPUs (AMD EPYC, Intel Xeon).", "PBEsol Fermi sheets at 295 K, with their orbits in a magnetic field, in our DFT code (16 atoms): 303 s on 16 vCPUs (Intel Xeon).", "LAK Fermi sheets at 295 K, with their orbits in a magnetic field, in our DFT code (16 atoms): 257 s on 16 vCPUs (AMD EPYC).", "HSE06 Fermi sheets at 295 K, with their orbits in a magnetic field, in our DFT code (16 atoms): 1,734 s on 16 vCPUs (Intel Xeon).", "r²SCAN with spin–orbit coupling Fermi sheets at 295 K, with their orbits in a magnetic field, in our DFT code, in which at least one calculation stopped for want of memory: 1,262 s on 16 vCPUs (Intel Xeon).", "r²SCAN with spin–orbit coupling Fermi sheets at 295 K, with their orbits in a magnetic field, in our DFT code (16 atoms): 266 s on 16 vCPUs (Intel Xeon).", "r²SCAN with spin–orbit coupling Fermi sheets at 295 K, for the sum over their triangles, in our DFT code (16 atoms): 565 s on 16 vCPUs (Intel Xeon)."]}